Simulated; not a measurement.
{"formula": "LuNbB4", "space_group": "P6/mmm", "property": "electric field gradients and quadrupole couplings", "method": {"name": "r²SCAN", "program": "dft", "known_error": "In our tests on 74 crystals, 83 quadrupole couplings of various elements lay typically 10% from the measured ones, and within 25% four times in five, though small ones can be far off."}, "notes": ["The gradients are for atoms at rest. Vzz is the tensor's principal value of largest size. A coupling is the size of eQVzz/h, for the isotope's tabulated quadrupole moment Q (Stone, IAEA, INDC(NDS)-0833, 2021).", "Spin–orbit coupling is left out, which can move the gradients at and beside Lu. In our tests it moved some heavy elements' by next to nothing, and Bi's in Bi₂Se₃ by over half."], "caution": "Some of these results are doubtful; see the notes after them.", "structure": {"cell": {"a": 3.127, "c": 7.068}, "sites": [["Lu", "1a", 0, 0, 0], ["Nb", "1b", 0, 0, 0.5], ["B", "4h", "1/3", "2/3", 0.263]], "relaxed_in": "r²SCAN", "starting_structure": "a calculated one, made by putting other elements into a structure from the Materials Project or the Crystallography Open Database and relaxing it with the learned potential PET-OMat"}, "values": {"sites": {"Lu": {"Vzz_1e21_V_per_m2": 6.23, "asymmetry": 0.0, "isotope": "175Lu", "quadrupole_coupling_size_MHz": 525, "highest_NQR_line_MHz": 113}, "Nb": {"Vzz_1e21_V_per_m2": 2.01, "asymmetry": 0.0, "isotope": "93Nb", "quadrupole_coupling_size_MHz": 15.6, "highest_NQR_line_MHz": 2.6}, "B": {"Vzz_1e21_V_per_m2": 0.14, "asymmetry": 0.0, "Vzz_axis": "along c", "isotope": "11B", "quadrupole_coupling_size_MHz": 0.133, "highest_NQR_line_MHz": 0.066}}}, "ground_state": {"method": "r²SCAN", "program": "dft", "energy_above_hull_meV_per_atom": 0, "magnetic_order": "none"}, "notes_on_the_results": {"notes": ["By Löwdin's projections, B's p orbital along the axis of Vzz holds 0.89 electrons, and the two across it 0.83 each on average. These counts move charge from anions to cations, so they compare only between sites with like neighbours, and to about 0.03 electron. In our tests an imbalance of under 0.2 electron followed the gradient poorly.", "At Lu and Nb, a coarser mesh of k-points may change the gradient by up to a quarter, or by 0.04 × 10²¹ V/m² where it is small."]}, "run_times": {"this_property": ["r²SCAN single point with electric field gradients, 2 runs (6 atoms): 17 s (3,600 k-points) and 25 s (8,112 k-points) on 4 vCPUs (Intel Xeon).", "r²SCAN single point (6 atoms, 1,792 k-points): 9 s on 4 vCPUs (Intel Xeon).", "Together these used 3.4 vCPU-minutes."]}}